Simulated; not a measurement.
{"subject": "A step of wet etching: the Si–Si bond of SiH₂–SiH₂ in the ring SiH₂(SiH₂)₄, attacked in water by HF₂⁻, with 3 further water molecules", "context": "The cluster is a free molecule that stands for one site of amorphous silicon, with no lattice to hold it. The etchant is met in buffered and dilute HF. Clusters and etchants are crossed systematically, so this needn't be a workable etch, and one step's rate isn't a film's etch rate.", "cluster_smiles": "[SiH2]1[SiH2][SiH2:1][SiH2:2][SiH2]1", "etchant_smiles": "[F-:3].F", "numbered_atoms": "1 is the centre, 2 leaves it, and 3 or an atom like it attacks. Protons on N, O, S and halogens are free to move, so the names are of the starting forms.", "total_charge": -1, "method": {"search": "A learned potential (OrbMol-v2), with a correction for the solvent that we fitted to DFT, searched at random for the complexes, intermediates and saddles, with protons passing directly or by way of the other molecules. It kept only paths on which the named etchant breaks the named bond, though a water may bind the centre too, and which leave the cluster's other bonds whole. So an attack by another of the molecules, on another bond or on a capping group may be faster. Most of that search ran on a quicker network that we taught to copy the potential, which then refined the lowest. All structures are closed shells, so no path by way of radicals, or of the solid's own electrons and holes, was searched.", "structures_and_vibrations": "B3LYP-D4 in PySCF, in a C-PCM continuum of water with SMD's radii (but at least 2 Å for metals), then converged the lowest candidates, followed each saddle downhill to both its ends by relaxations in short steps, and gave the vibrations, by differences of its forces. Its basis is def2-SVP on H to F, and def2-TZVP on heavier atoms without the main groups' f functions, with diffuse functions on N, chalcogens and halogens. Every structure, vibration and energy here is from DFT or beyond. ", "energies": "Final energies are single points by PySCF, in the def2-TZVPD basis with density fitting, in SMD's continuum of water at 25 °C, with SMD18's radii for Br and I and at least 2 Å for each metal. Elements past Kr have def2's scalar-relativistic core potentials, and there is no other relativity, no spin–orbit coupling and no counterpoise correction. The second continuum is C-PCM, with 1.2 times the van der Waals radii (1.32 Å for H, and at least 2.4 Å for metals) and no surface tensions. The values in a vacuum are on the same structures. There most ions with two or more negative charges don't bind their last electrons, which only the basis holds in. CCSD(T) is a composite estimate of its basis limit in a vacuum, with ωB97M-V's solvation energy added: Hartree–Fock in quadruple zeta, MP2's correlation extrapolated from triple and quadruple zeta (both by PySCF), and Psi4's DLPNO-CCSD(T) less its local MP2 in triple zeta, with its normal cut-offs, but for a tight one on pairs and looser ones on triples. The bases are jun-cc-pV(n+d)Z for H, B to F and Al to Cl, cc-pwCVnZ for the d block, and aug-cc-pwCVnZ less its highest diffuse shell for the heavier p block, with core potentials from Cu on. The d block's outer cores and the heavier p block's d shells are correlated, and other cores are frozen. On 14 small reactions of ours, the local approximation was 0.014 eV (0.6% of their mean size) from canonical CCSD(T) on average, and at most 0.04 eV (3%), and bound every complex a little too weakly.", "charges_and_bond_orders": "Charges, Wiberg's bond orders (both in intrinsic atomic orbitals) and frontier levels are ωB97M-V's in SMD. Atoms are numbered by their lines in that point's own structure, and angles are in degrees.", "free_energies": "A free energy adds to each method's energy the zero-point and thermal terms of a rigid rotor and harmonic oscillator, with Grimme's free-rotor entropy for soft modes, at 1 mol/L. Each state is the lowest arrangement that was found for it, with no symmetry number or entropy of conformers, so values are for one bond. Changes of conformer and of hydrogen bonds, the moves of protons away from an intermediate's centre or within the reactants' and products' complexes, and a metal's uptake of water are all taken to be fast.", "barriers_and_rates": "The barrier is the largest rise in free energy along the path, from the separate reactants, their complex, or any intermediate that is reached before that rise's top. B3LYP-D4, with estimated thermal terms, judges which minima off the path are so reached. But where such a minimum seemed deep enough to raise the barrier, and its way in lay within about 30 kJ/mol of that top, ωB97M-V at 25 °C settles it for all methods. Every method's barrier is along the path that is lowest by ωB97M-V, which needn't be its own lowest. Rates are Eyring's, with no tunnelling or recrossing. The continuum is that of pure water at 25 °C at every temperature, which is a rough stand-in for a hot or concentrated bath, and its own entropy is counted in the energy. Bringing molecules together costs a gas's entropy here, so a barrier from the separate reactants probably grows too fast with temperature, by roughly 15 kJ/mol in 100 K, and these rates give no reliable activation energy."}, "known_errors": "These calculations missed their check against measurements, in every method. On 31 measured rates of molecules in water, ωB97M-V's barriers are 13 kJ/mol (17%) off on average, which is over a hundredfold in rate. It orders 49 of 53 clearly different pairs of molecules' rates rightly, but its differences are about as far off as the measured ones are large. Against 19 etch rates of Si, Ge and their compounds, each taken as one site's barrier, it's 27 kJ/mol (30%) off, and orders only 16 of 21 clear pairs rightly, so it doesn't predict selectivities. Its 22 activation energies are 30 kJ/mol (51%) too low on average. No molecule tested an oxidation, fluoride's attack on Si, or any bond of Si or Ge but Si–O, and nothing tested HfO₂, ZrO₂, a low-k film or any III–V compound but AlN. For Si–Si and Si–H bonds, ωB97M-V's barriers are 4 kJ/mol (5%) off on average against five etch rates of silicon, in baths with no oxidant. In our own tests, three new searches in place of the one, with an earlier and less thorough way of following them up, moved 102 barriers by 4 kJ/mol (6%) on average, 13 of them by over 10, and by at most 26. Converging and vibrating the structures again in a triple-zeta basis on every atom moved 21 smaller cases' barriers by 1.2 kJ/mol (1.4%) on average, and by at most 4. The forces leave out the grid's response. Adding it, on a finer grid, moved 34 structures' free energies by 0.3 kJ/mol on average (0.4% of a typical barrier), and by at most 3.", "separate_reactants": {"about": "The zero of every level is the cluster alone at 1 mol/L, and the etchant together with its waters at 1 mol/L, each in the continuum. The etchant's waters are arranged as in a further search, for forms with fewer hydrogen bonds, whose softer vibrations lower the free energy. ", "cluster": {"centre": "Si3", "centre's_charge": 0.21, "centre's_neighbours": [{"atoms": "Si3–Si4", "group": "SiH₂(Si), which leaves", "length_ang": 2.362, "bond_order": 1.0, "charge": 0.22}, {"atoms": "Si3–Si2", "group": "SiH₂(Si)", "length_ang": 2.353, "bond_order": 1.0, "charge": 0.22, "angle_from_the_leaving_atom": 105}, {"atoms": "Si3–H10", "group": "H", "length_ang": 1.488, "bond_order": 0.96, "charge": -0.1, "angle_from_the_leaving_atom": 113}, {"atoms": "Si3–H11", "group": "H", "length_ang": 1.489, "bond_order": 0.96, "charge": -0.11, "angle_from_the_leaving_atom": 109}], "highest_filled_eV": -9.359, "lowest_empty_eV": 0.738}, "etchant_with_its_waters": {"molecules": "HF₂⁻ + 3 H₂O", "highest_filled_eV": -11.33, "imaginary_modes_counted_as_real_per_cm": ["52i"]}}, "mechanism": "associative: the centre takes a new group, and the bond breaks afterwards", "lowest_path_found": [{"point": "the reactants' complex", "molecules": "Si₅H₁₀ + HF₂⁻ + 3 H₂O", "free_energy_at_25_C_kJ_per_mol": {"ωB97M-V": 38.0, "PBE0-D3(BJ)": 39.8, "r²SCAN-D4": 36.4, "LC-ωPBE-D3(BJ)": 40.0, "ωB97M-V in C-PCM": 35.0}, "energy_without_thermal_terms_by_ωB97M-V_kJ_per_mol": -31.2, "centre": "Si3", "centre's_charge": 0.22, "centre's_neighbours": [{"atoms": "Si3–Si4", "group": "SiH₂(Si), which leaves", "length_ang": 2.355, "bond_order": 1.0, "charge": 0.22}, {"atoms": "Si3–Si2", "group": "SiH₂(Si)", "length_ang": 2.357, "bond_order": 1.0, "charge": 0.22, "angle_from_the_leaving_atom": 108}, {"atoms": "Si3–H15", "group": "H", "length_ang": 1.492, "bond_order": 0.95, "charge": -0.12, "angle_from_the_leaving_atom": 109}, {"atoms": "Si3–H16", "group": "H", "length_ang": 1.487, "bond_order": 0.97, "charge": -0.11, "angle_from_the_leaving_atom": 112}]}, {"point": "saddle 1", "what": "Between the two ends of its descents, Si3–F6 forms, H21 moves from O10 to F7 and H27 moves from F6 to O10.", "unstable_mode_per_cm": "158i", "that_mode_mostly_changes": ["Si3–F6", "F7–H21", "O10–H21", "F6–H27"], "free_energy_at_25_C_kJ_per_mol": {"ωB97M-V": 75.9, "PBE0-D3(BJ)": 73.0, "r²SCAN-D4": 66.5, "LC-ωPBE-D3(BJ)": 80.6, "ωB97M-V in C-PCM": 75.9}, "energy_without_thermal_terms_by_ωB97M-V_kJ_per_mol": 3.7, "centre": "Si3", "centre's_charge": 0.41, "centre's_neighbours": [{"atoms": "Si3–Si4", "group": "SiH₂(Si), which leaves", "length_ang": 2.425, "bond_order": 0.88, "charge": 0.1}, {"atoms": "Si3–Si2", "group": "SiH₂(Si)", "length_ang": 2.354, "bond_order": 0.98, "charge": 0.19, "angle_from_the_leaving_atom": 95}, {"atoms": "Si3–F6", "group": "F", "length_ang": 2.138, "bond_order": 0.18, "charge": -0.7, "hydrogen_bonds_accepted": 1, "angle_from_the_leaving_atom": 178}, {"atoms": "Si3–H15", "group": "H", "length_ang": 1.485, "bond_order": 0.93, "charge": -0.14, "angle_from_the_leaving_atom": 100}, {"atoms": "Si3–H16", "group": "H", "length_ang": 1.486, "bond_order": 0.93, "charge": -0.15, "angle_from_the_leaving_atom": 95}], "other_changing_bonds": [{"atoms": "F6–H27", "length_ang": 1.444, "bond_order": 0.19}, {"atoms": "F7–H21", "length_ang": 1.167, "bond_order": 0.38}, {"atoms": "O10–H21", "length_ang": 1.184, "bond_order": 0.45}, {"atoms": "O10–H27", "length_ang": 1.03, "bond_order": 0.65}]}, {"point": "intermediate 1", "what": "an adduct", "molecules": "Si₅H₁₀F⁻ + HF + 3 H₂O", "free_energy_at_25_C_kJ_per_mol": {"ωB97M-V": 62.5, "PBE0-D3(BJ)": 63.2, "r²SCAN-D4": 57.4, "LC-ωPBE-D3(BJ)": 70.8, "ωB97M-V in C-PCM": 61.3}, "energy_without_thermal_terms_by_ωB97M-V_kJ_per_mol": -11.3, "centre": "Si3", "centre's_charge": 0.44, "centre's_neighbours": [{"atoms": "Si3–Si4", "group": "SiH₂(Si), which leaves", "length_ang": 2.339, "bond_order": 0.97, "charge": 0.19}, {"atoms": "Si3–Si2", "group": "SiH₂(Si)", "length_ang": 2.339, "bond_order": 0.97, "charge": 0.19, "angle_from_the_leaving_atom": 111}, {"atoms": "Si3–F6", "group": "F", "length_ang": 1.9, "bond_order": 0.27, "charge": -0.68, "hydrogen_bonds_accepted": 1, "angle_from_the_leaving_atom": 94}, {"atoms": "Si3–H15", "group": "H", "length_ang": 1.492, "bond_order": 0.91, "charge": -0.15, "angle_from_the_leaving_atom": 125}, {"atoms": "Si3–H16", "group": "H", "length_ang": 1.582, "bond_order": 0.74, "charge": -0.28, "angle_from_the_leaving_atom": 86}]}, {"point": "held point 1", "what": "No lower saddle was found for this part, in which Si3–Si4 breaks. In its place this is the structure relaxed with Si3–Si4 held apart, from which DFT falls to the bonded side when it's let go.", "force_left_on_that_bond_eV_per_ang": 0.13, "free_energy_at_25_C_kJ_per_mol": {"ωB97M-V": 87.4, "PBE0-D3(BJ)": 96.0, "r²SCAN-D4": 87.9, "LC-ωPBE-D3(BJ)": 113.0, "ωB97M-V in C-PCM": 82.7}, "energy_without_thermal_terms_by_ωB97M-V_kJ_per_mol": 22.7, "note": "By ωB97M-V, with the thermal terms, it lies under a neighbouring minimum, and so is no barrier from that side.", "centre": "Si3", "centre's_charge": 0.89, "centre's_neighbours": [{"atoms": "Si3–Si4", "group": "SiH₂(Si), which leaves", "length_ang": 3.816, "bond_order": 0.07, "charge": -0.34}, {"atoms": "Si3–Si2", "group": "SiH₂(Si)", "length_ang": 2.355, "bond_order": 0.97, "charge": 0.16, "angle_from_the_leaving_atom": 77}, {"atoms": "Si3–F7", "group": "F", "length_ang": 1.653, "bond_order": 0.58, "charge": -0.61, "hydrogen_bonds_accepted": 0, "angle_from_the_leaving_atom": 171}, {"atoms": "Si3–H15", "group": "H", "length_ang": 1.477, "bond_order": 0.92, "charge": -0.16, "angle_from_the_leaving_atom": 80}, {"atoms": "Si3–H16", "group": "H", "length_ang": 1.482, "bond_order": 0.92, "charge": -0.16, "angle_from_the_leaving_atom": 67}]}, {"point": "intermediate 2", "what": "an intermediate with the bond broken and a new group on the centre", "molecules": "Si₅H₁₀F⁻ + HF + 3 H₂O", "free_energy_at_25_C_kJ_per_mol": {"ωB97M-V": 87.5, "PBE0-D3(BJ)": 99.3, "r²SCAN-D4": 89.3, "LC-ωPBE-D3(BJ)": 114.8, "ωB97M-V in C-PCM": 79.5}, "energy_without_thermal_terms_by_ωB97M-V_kJ_per_mol": 19.3, "centre": "Si3", "centre's_charge": 0.89, "centre's_neighbours": [{"atoms": "Si3–Si4", "group": "SiH₂(Si), which leaves", "length_ang": 4.778, "bond_order": 0, "charge": -0.34}, {"atoms": "Si3–Si2", "group": "SiH₂(Si)", "length_ang": 2.349, "bond_order": 0.97, "charge": 0.17, "angle_from_the_leaving_atom": 63}, {"atoms": "Si3–F6", "group": "F", "length_ang": 1.669, "bond_order": 0.55, "charge": -0.62, "hydrogen_bonds_accepted": 0, "angle_from_the_leaving_atom": 100}, {"atoms": "Si3–H15", "group": "H", "length_ang": 1.479, "bond_order": 0.92, "charge": -0.16, "angle_from_the_leaving_atom": 157}, {"atoms": "Si3–H16", "group": "H", "length_ang": 1.477, "bond_order": 0.92, "charge": -0.17, "angle_from_the_leaving_atom": 56}]}, {"point": "held point 2", "what": "No lower saddle was found for this part, in which Si3–F6 forms, H26 moves from O10 to Si4 and H27 moves from F6 to O10. In its place this is the structure relaxed with Si3–F6 held apart, from which DFT falls to the bonded side when it's let go.", "force_left_on_that_bond_eV_per_ang": 0.06, "free_energy_at_25_C_kJ_per_mol": {"ωB97M-V": 88.0, "PBE0-D3(BJ)": 98.1, "r²SCAN-D4": 87.9, "LC-ωPBE-D3(BJ)": 114.2, "ωB97M-V in C-PCM": 83.4}, "energy_without_thermal_terms_by_ωB97M-V_kJ_per_mol": 22.7, "centre": "Si3", "centre's_charge": 0.9, "centre's_neighbours": [{"atoms": "Si3–Si4", "group": "SiH₂(Si), which leaves", "length_ang": 4.7, "bond_order": 0, "charge": -0.34}, {"atoms": "Si3–Si2", "group": "SiH₂(Si)", "length_ang": 2.347, "bond_order": 0.97, "charge": 0.17, "angle_from_the_leaving_atom": 64}, {"atoms": "Si3–F6", "group": "FH", "length_ang": 3.278, "bond_order": 0, "charge": -0.59, "hydrogen_bonds_accepted": 1, "angle_from_the_leaving_atom": 74}, {"atoms": "Si3–F7", "group": "F", "length_ang": 1.648, "bond_order": 0.59, "charge": -0.6, "hydrogen_bonds_accepted": 0, "angle_from_the_leaving_atom": 112}, {"atoms": "Si3–H15", "group": "H", "length_ang": 1.479, "bond_order": 0.92, "charge": -0.16, "angle_from_the_leaving_atom": 51}, {"atoms": "Si3–H16", "group": "H", "length_ang": 1.483, "bond_order": 0.92, "charge": -0.15, "angle_from_the_leaving_atom": 142}]}, {"point": "the products' complex", "molecules": "Si₅H₁₁F₂⁻ + 3 H₂O", "free_energy_at_25_C_kJ_per_mol": {"ωB97M-V": -63.3, "PBE0-D3(BJ)": -31.9, "r²SCAN-D4": -50.9, "LC-ωPBE-D3(BJ)": -42.7, "ωB97M-V in C-PCM": -62.9}, "energy_without_thermal_terms_by_ωB97M-V_kJ_per_mol": -134.5, "centre": "Si3", "centre's_charge": 0.97, "centre's_neighbours": [{"atoms": "Si3–Si4", "group": "SiH₃(Si), which leaves", "length_ang": 5.342, "bond_order": 0, "charge": 0.39}, {"atoms": "Si3–Si2", "group": "SiH₂(Si)", "length_ang": 2.353, "bond_order": 0.94, "charge": 0.15}, {"atoms": "Si3–F6", "group": "F", "length_ang": 1.863, "bond_order": 0.35, "charge": -0.63, "hydrogen_bonds_accepted": 2}, {"atoms": "Si3–F7", "group": "F", "length_ang": 1.751, "bond_order": 0.44, "charge": -0.68, "hydrogen_bonds_accepted": 0}, {"atoms": "Si3–H15", "group": "H", "length_ang": 1.487, "bond_order": 0.9, "charge": -0.2}, {"atoms": "Si3–H16", "group": "H", "length_ang": 1.487, "bond_order": 0.9, "charge": -0.19}]}], "barrier": {"at_25_C_kJ_per_mol": {"ωB97M-V": 88.0, "PBE0-D3(BJ)": 99.3, "r²SCAN-D4": 89.3, "LC-ωPBE-D3(BJ)": 114.8, "ωB97M-V in C-PCM": 83.4}, "range_over_the_methods_kJ_per_mol": 31.4, "that_range_as_percent_of_ωB97M-V's_barrier": 36, "by_ωB97M-V_it_runs": "from the separate reactants to held point 2", "its_parts_by_ωB97M-V_kJ_per_mol": {"energy_in_a_vacuum": -36.1, "the_continuum": 58.8, "zero_point_energy": 4.2, "thermal_enthalpy": -3.9, "minus_T_times_entropy": 65.1}, "the_same_rise_by_the_structures'_B3LYP-D4_kJ_per_mol": 112.4}, "rates": [{"celsius": 25, "barrier_by_ωB97M-V_kJ_per_mol": 88.0, "log10_of_the_rate_per_second_with_1_mol_per_L_of_etchant": {"ωB97M-V": -2.6, "PBE0-D3(BJ)": -4.6, "r²SCAN-D4": -2.9, "LC-ωPBE-D3(BJ)": -7.3, "ωB97M-V in C-PCM": -1.8}, "log10_of_the_dilute_rate_constant_from_the_separate_reactants_by_ωB97M-V_L_per_mol_s": -2.6}, {"celsius": 80, "barrier_by_ωB97M-V_kJ_per_mol": 99.9, "log10_of_the_rate_per_second_with_1_mol_per_L_of_etchant": {"ωB97M-V": -1.9, "PBE0-D3(BJ)": -3.5, "r²SCAN-D4": -2.0, "LC-ωPBE-D3(BJ)": -5.8, "ωB97M-V in C-PCM": -1.2}}], "another_path": {"mechanism": "associative: the centre takes a new group, and the bond breaks afterwards", "points": ["the reactants' complex", "saddle 1", "intermediate 1", "held point 1", "intermediate 2", {"point": "saddle 2", "what": "Between the two ends of its descents, Si3–F7 forms and H21 moves from F7 to O8.", "unstable_mode_per_cm": "152i", "that_mode_mostly_changes": ["F7–H21", "Si3–F7", "O8–H21"], "free_energy_at_25_C_kJ_per_mol": {"ωB97M-V": 90.0, "PBE0-D3(BJ)": 98.0, "r²SCAN-D4": 87.4, "LC-ωPBE-D3(BJ)": 113.9, "ωB97M-V in C-PCM": 89.4}, "energy_without_thermal_terms_by_ωB97M-V_kJ_per_mol": 21.2, "centre": "Si3", "centre's_charge": 0.92, "centre's_neighbours": [{"atoms": "Si3–Si4", "group": "SiH₂(Si), which leaves", "length_ang": 4.465, "bond_order": 0, "charge": -0.35}, {"atoms": "Si3–Si2", "group": "SiH₂(Si)", "length_ang": 2.344, "bond_order": 0.97, "charge": 0.17, "angle_from_the_leaving_atom": 85}, {"atoms": "Si3–F6", "group": "F", "length_ang": 1.682, "bond_order": 0.53, "charge": -0.64, "hydrogen_bonds_accepted": 0, "angle_from_the_leaving_atom": 103}, {"atoms": "Si3–F7", "group": "F", "length_ang": 2.315, "bond_order": 0.16, "charge": -0.61, "hydrogen_bonds_accepted": 1, "angle_from_the_leaving_atom": 77}, {"atoms": "Si3–H15", "group": "H", "length_ang": 1.475, "bond_order": 0.92, "charge": -0.17, "angle_from_the_leaving_atom": 35}, {"atoms": "Si3–H16", "group": "H", "length_ang": 1.48, "bond_order": 0.92, "charge": -0.17, "angle_from_the_leaving_atom": 144}], "other_changing_bonds": [{"atoms": "F7–H21", "length_ang": 1.168, "bond_order": 0.38}, {"atoms": "O8–H21", "length_ang": 1.18, "bond_order": 0.45}]}, {"point": "intermediate 3", "what": "an intermediate with the bond broken and a new group on the centre", "molecules": "Si₅H₁₀F₂²⁻ + H₃O⁺ + 2 H₂O", "free_energy_at_25_C_kJ_per_mol": {"ωB97M-V": 89.3, "PBE0-D3(BJ)": 97.2, "r²SCAN-D4": 84.8, "LC-ωPBE-D3(BJ)": 112.5, "ωB97M-V in C-PCM": 89.0}, "energy_without_thermal_terms_by_ωB97M-V_kJ_per_mol": 17.4, "centre": "Si3", "centre's_charge": 0.96, "centre's_neighbours": [{"atoms": "Si3–Si4", "group": "SiH₂(Si), which leaves", "length_ang": 4.566, "bond_order": 0, "charge": -0.3}, {"atoms": "Si3–Si2", "group": "SiH₂(Si)", "length_ang": 2.355, "bond_order": 0.95, "charge": 0.14, "angle_from_the_leaving_atom": 77}, {"atoms": "Si3–F6", "group": "F", "length_ang": 1.752, "bond_order": 0.44, "charge": -0.68, "hydrogen_bonds_accepted": 0, "angle_from_the_leaving_atom": 104}, {"atoms": "Si3–F7", "group": "F", "length_ang": 1.89, "bond_order": 0.34, "charge": -0.64, "hydrogen_bonds_accepted": 1, "angle_from_the_leaving_atom": 77}, {"atoms": "Si3–H15", "group": "H", "length_ang": 1.485, "bond_order": 0.9, "charge": -0.2, "angle_from_the_leaving_atom": 45}, {"atoms": "Si3–H16", "group": "H", "length_ang": 1.486, "bond_order": 0.91, "charge": -0.19, "angle_from_the_leaving_atom": 156}], "imaginary_modes_counted_as_real_per_cm": ["15i"]}, {"point": "saddle 3", "what": "Between the two ends of its descents, H23 moves from O8 to O10 and H27 moves from O10 to Si4.", "unstable_mode_per_cm": "634i", "that_mode_mostly_changes": ["O8–H23", "O10–H23"], "free_energy_at_25_C_kJ_per_mol": {"ωB97M-V": 83.9, "PBE0-D3(BJ)": 92.4, "r²SCAN-D4": 78.8, "LC-ωPBE-D3(BJ)": 106.7, "ωB97M-V in C-PCM": 85.3}, "energy_without_thermal_terms_by_ωB97M-V_kJ_per_mol": 22.7, "note": "By ωB97M-V, with the thermal terms, it lies under a neighbouring minimum, and so is no barrier from that side.", "centre": "Si3", "centre's_charge": 0.97, "centre's_neighbours": [{"atoms": "Si3–Si4", "group": "SiH₂(Si), which leaves", "length_ang": 4.355, "bond_order": 0, "charge": -0.27}, {"atoms": "Si3–Si2", "group": "SiH₂(Si)", "length_ang": 2.357, "bond_order": 0.94, "charge": 0.14, "angle_from_the_leaving_atom": 79}, {"atoms": "Si3–F6", "group": "F", "length_ang": 1.754, "bond_order": 0.44, "charge": -0.69, "hydrogen_bonds_accepted": 0, "angle_from_the_leaving_atom": 85}, {"atoms": "Si3–F7", "group": "F", "length_ang": 1.867, "bond_order": 0.35, "charge": -0.65, "hydrogen_bonds_accepted": 1, "angle_from_the_leaving_atom": 95}, {"atoms": "Si3–H15", "group": "H", "length_ang": 1.484, "bond_order": 0.9, "charge": -0.2, "angle_from_the_leaving_atom": 44}, {"atoms": "Si3–H16", "group": "H", "length_ang": 1.489, "bond_order": 0.9, "charge": -0.2, "angle_from_the_leaving_atom": 161}], "other_changing_bonds": [{"atoms": "Si4–H27", "length_ang": 2.08, "bond_order": 0.31}, {"atoms": "O8–H23", "length_ang": 1.252, "bond_order": 0.38}, {"atoms": "O10–H23", "length_ang": 1.171, "bond_order": 0.46}, {"atoms": "O10–H27", "length_ang": 1.078, "bond_order": 0.58}]}, "the products' complex"], "barrier_at_25_C_kJ_per_mol": {"ωB97M-V": 90.0, "PBE0-D3(BJ)": 99.3, "r²SCAN-D4": 89.3, "LC-ωPBE-D3(BJ)": 114.8, "ωB97M-V in C-PCM": 89.4}}, "net_reaction": {"about": "That bond's reaction with the neutral reagent, between separate molecules in the continuum with no explicit water, each at 1 mol/L but for water, which is pure. Against eight measured equilibria, ωB97M-V's net reactions are 28 kJ/mol (109%) too favourable for the four in which HF replaces a borate's OH, and 6 (47%) off on average for the rest. Against the NBS tables (Wagman et al., J. Phys. Chem. Ref. Data 11, Suppl. 2, 1982), ωB97M-V in SMD hydrates a lone HF 14 kJ/mol (43%) too weakly, and a water 4 kJ/mol (16%) too strongly, which by itself makes the side with HF too high.", "smiles": "F + [SiH2]1[SiH2][SiH2][SiH2][SiH2]1 >> F[SiH2][SiH2][SiH2][SiH2][SiH3]", "free_energy_at_25_C_kJ_per_mol": {"ωB97M-V": -85.5, "PBE0-D3(BJ)": -63.6, "r²SCAN-D4": -79.7, "LC-ωPBE-D3(BJ)": -72.8, "CCSD(T)": -76.9, "ωB97M-V in C-PCM": -85.3}, "energy_without_thermal_terms_by_ωB97M-V_kJ_per_mol": -115.8}, "starts_in_the_search": 9056, "doubts": ["Some of these results are doubtful; see the notes after them."], "series": ["SiH₂ in a ring of SiH₂, in which what changes is the ring's size", "SiH₂–SiH₂ in the ring SiH₂(SiH₂)₄ with each etchant"], "structures_ang": {"the separate cluster": ["Si -0.407 1.244 -1.464", "Si 0.150 1.816 0.748", "Si 1.301 -0.106 1.468", "Si 0.106 -1.907 0.516", "Si -1.144 -0.985 -1.268", "H 0.828 1.282 -2.296", "H -1.418 2.142 -2.084", "H 0.944 3.068 0.868", "H -1.100 1.974 1.542", "H 1.418 -0.213 2.947", "H 2.675 -0.083 0.892", "H -0.813 -2.508 1.521", "H 1.030 -2.972 0.040", "H -2.588 -0.993 -0.901", "H -0.983 -1.759 -2.528"], "the reactants' complex": ["Si 0.530 1.554 -2.394", "Si 1.159 2.816 -0.506", "Si -0.345 2.301 1.234", "Si -1.782 0.603 0.461", "Si -1.564 0.601 -1.884", "F -0.511 -3.274 2.776", "F -0.841 -3.913 0.607", "O 1.184 -1.134 2.912", "O 0.533 -2.478 -1.126", "O 1.362 -0.276 0.247", "H 1.537 0.505 -2.702", "H 0.413 2.422 -3.601", "H 2.565 2.525 -0.111", "H 1.089 4.272 -0.824", "H -1.154 3.512 1.556", "H 0.368 1.908 2.479", "H -3.195 0.892 0.841", "H -1.430 -0.720 1.034", "H -1.719 -0.761 -2.469", "H -2.633 1.461 -2.467", "H -0.677 -3.588 1.718", "H 0.572 -1.900 2.867", "H 1.247 -0.814 1.985", "H -0.063 -2.279 -1.864", "H -0.008 -3.022 -0.497", "H 2.293 -0.151 0.009", "H 1.072 -1.062 -0.283"], "saddle 1": ["Si 1.084 1.630 -1.427", "Si 1.309 -0.665 -0.899", "Si -0.780 -1.727 -1.123", "Si -1.493 -0.380 -3.009", "Si -1.096 1.822 -2.298", "F -0.227 -2.902 0.576", "F 1.746 -0.988 3.476", "O -1.179 0.888 2.079", "O 1.411 1.554 2.703", "O -0.376 -1.609 2.680", "H 2.096 2.022 -2.450", "H 1.311 2.492 -0.232", "H 1.987 -0.853 0.412", "H 2.204 -1.262 -1.936", "H -0.853 -3.075 -1.742", "H -1.891 -1.316 -0.226", "H -0.676 -0.565 -4.251", "H -2.918 -0.546 -3.440", "H -2.007 2.149 -1.161", "H -1.224 2.921 -3.297", "H 0.705 -1.331 3.077", "H -0.266 1.251 2.205", "H -1.387 1.021 1.142", "H 1.956 1.727 1.920", "H 1.647 0.637 2.985", "H -0.782 -0.735 2.422", "H -0.303 -2.159 1.812"], "intermediate 1": ["Si 0.033 -2.404 -0.144", "Si -1.864 -1.007 -0.031", "Si -1.650 0.293 -1.965", "Si 0.599 0.514 -2.569", "Si 1.597 -1.396 -1.602", "F -1.688 1.943 -1.024", "F -1.043 1.986 3.027", "O 0.617 -0.183 3.337", "O 2.054 0.955 1.283", "O -0.092 2.546 0.923", "H -0.333 -3.752 -0.666", "H 0.653 -2.621 1.196", "H -1.906 -0.315 1.290", "H -3.082 -1.871 -0.090", "H -2.797 0.829 -2.755", "H -1.614 -1.079 -2.752", "H 1.337 1.732 -2.117", "H 0.777 0.441 -4.050", "H 2.809 -1.007 -0.818", "H 2.065 -2.373 -2.626", "H -0.650 2.251 2.073", "H -0.067 0.520 3.311", "H 0.154 -0.992 3.071", "H 1.627 0.417 1.993", "H 2.442 0.318 0.664", "H -0.690 2.293 0.165", "H 0.709 1.961 0.875"], "held point 1": ["Si -2.792 1.317 1.895", "Si -2.136 -0.440 0.479", "Si -0.163 -1.463 1.258", "Si 0.772 2.234 1.113", "Si -1.399 3.129 1.360", "F 3.540 -0.715 -1.379", "F -0.531 -3.042 1.577", "O 2.280 -3.083 -2.007", "O 0.075 -1.532 -2.618", "O 1.550 0.562 -1.695", "H -4.254 1.567 1.730", "H -2.594 0.856 3.301", "H -3.167 -1.520 0.417", "H -1.943 0.061 -0.907", "H 0.961 -1.527 0.300", "H 0.300 -0.924 2.559", "H 1.548 3.529 0.911", "H 1.069 2.039 2.591", "H -1.684 4.239 2.330", "H -1.940 3.626 0.054", "H -0.033 -1.508 -3.581", "H 0.888 -0.114 -2.001", "H 2.115 -3.595 -1.200", "H 0.808 -2.176 -2.456", "H 2.829 -2.323 -1.717", "H 1.224 0.929 -0.819", "H 2.673 -0.126 -1.497"], "intermediate 2": ["Si 2.547 -2.106 0.979", "Si 0.608 -2.185 -0.346", "Si -1.169 -1.328 0.928", "Si 2.496 1.611 0.053", "Si 2.764 0.074 1.832", "F -0.781 -1.843 2.467", "F -1.949 3.223 -0.593", "O -3.923 1.318 -0.646", "O -0.354 1.796 -1.628", "O -1.938 -0.395 -1.359", "H 2.435 -3.164 2.027", "H 3.722 -2.471 0.133", "H 0.265 -3.584 -0.738", "H 0.802 -1.408 -1.597", "H -2.503 -1.941 0.742", "H -1.223 0.139 1.095", "H 3.750 1.188 -0.704", "H 3.092 2.835 0.743", "H 4.020 0.089 2.656", "H 1.667 0.187 2.846", "H -1.205 2.607 -1.041", "H -3.320 2.093 -0.606", "H -4.586 1.549 -1.314", "H -0.796 0.909 -1.604", "H 0.502 1.712 -1.088", "H -2.763 0.126 -1.183", "H -2.157 -1.032 -2.056"], "held point 2": ["Si 2.085 -0.361 2.869", "Si -0.201 0.073 2.543", "Si -0.380 1.722 0.882", "Si 1.660 -2.317 -0.390", "Si 3.033 -0.768 0.759", "F -2.780 -0.219 -0.221", "F 0.736 2.878 1.250", "O -0.960 0.640 -3.402", "O -3.043 1.822 -2.034", "O -1.275 -1.391 -1.628", "H 2.666 0.807 3.596", "H 2.221 -1.541 3.773", "H -0.874 0.574 3.775", "H -0.917 -1.149 2.093", "H -0.018 1.248 -0.472", "H -1.674 2.443 0.841", "H 1.809 -3.436 0.636", "H 2.707 -2.826 -1.377", "H 4.485 -1.069 0.993", "H 3.044 0.581 0.103", "H -3.032 1.166 -1.304", "H -1.064 -0.724 -2.337", "H -1.704 1.157 -3.005", "H -2.812 2.666 -1.616", "H -1.240 0.442 -4.308", "H -0.391 -1.645 -1.203", "H -2.081 -0.773 -0.818"], "the products' complex": ["Si 1.877 -0.420 2.458", "Si -0.433 -0.084 2.714", "Si -1.000 1.963 1.703", "Si 1.317 -2.013 -1.010", "Si 2.466 -0.354 0.187", "F -1.024 1.037 0.086", "F -0.957 2.838 3.219", "O -1.620 -0.759 -3.423", "O -0.139 1.326 -2.418", "O -2.922 -0.686 -0.901", "H 2.626 0.644 3.189", "H 2.321 -1.730 3.015", "H -0.748 -0.135 4.172", "H -1.117 -1.246 2.078", "H 0.071 2.813 1.120", "H -2.415 2.341 1.446", "H 1.782 -3.353 -0.561", "H 1.569 -1.903 -2.472", "H 3.930 -0.580 0.019", "H 2.155 0.987 -0.380", "H -0.384 1.268 -1.466", "H -2.557 -0.781 -1.807", "H -1.037 -0.009 -3.149", "H 0.827 1.255 -2.435", "H -2.158 -0.405 -4.147", "H -0.145 -1.927 -0.773", "H -2.284 -0.085 -0.464"], "saddle 2": ["Si 0.615 -1.784 -0.775", "Si 1.714 -2.071 1.280", "Si 1.733 -0.214 2.710", "Si 0.675 2.103 -0.958", "Si 1.344 0.087 -1.998", "F 3.378 0.089 2.893", "F -0.545 -0.566 2.498", "O -1.670 1.014 1.174", "O -3.443 -0.138 -0.409", "O -2.458 1.579 -2.276", "H -0.850 -1.682 -0.520", "H 0.812 -3.056 -1.537", "H 1.099 -3.213 2.019", "H 3.125 -2.473 0.994", "H 1.291 1.095 2.195", "H 1.360 -0.469 4.119", "H 1.855 2.308 -0.031", "H 1.083 3.066 -2.062", "H 2.792 -0.167 -2.299", "H 0.659 -0.051 -3.326", "H -1.092 0.218 1.825", "H -2.367 0.540 0.620", "H -1.043 1.436 0.507", "H -3.162 0.390 -1.198", "H -3.139 -1.041 -0.589", "H -1.649 1.812 -1.759", "H -2.117 1.188 -3.096"], "intermediate 3": ["Si 0.354 -3.172 -1.042", "Si 1.096 -2.537 1.097", "Si -0.561 -1.372 2.300", "Si -0.816 0.473 -1.869", "Si 0.404 -1.413 -2.599", "F -1.631 -2.758 2.224", "F 0.566 0.139 2.427", "O 1.199 1.466 0.412", "O -1.650 3.458 -0.223", "O 0.782 3.966 0.847", "H -1.042 -3.689 -0.918", "H 1.174 -4.326 -1.525", "H 1.431 -3.787 1.846", "H 2.377 -1.786 0.950", "H -1.531 -0.497 1.595", "H -0.563 -1.372 3.786", "H -1.078 1.134 -3.210", "H -2.160 -0.193 -1.655", "H 1.855 -1.083 -2.780", "H -0.003 -2.015 -3.913", "H 0.949 0.933 1.248", "H 1.084 2.465 0.627", "H 0.479 1.225 -0.321", "H -1.350 2.607 -0.618", "H -1.932 3.994 -0.982", "H 0.716 4.183 1.791", "H -0.150 3.957 0.507"], "saddle 3": ["Si 0.788 -1.866 -1.000", "Si 1.568 -1.995 1.213", "Si 0.769 -0.286 2.626", "Si 1.539 1.975 -1.015", "Si 1.703 -0.063 -2.198", "F 2.367 0.250 3.110", "F -0.946 -0.837 2.132", "O -2.480 0.711 0.748", "O -3.197 -0.464 -1.561", "O -1.304 2.736 0.129", "H -0.699 -1.742 -0.959", "H 1.061 -3.164 -1.692", "H 1.118 -3.312 1.766", "H 3.060 -2.067 1.169", "H 0.415 1.060 2.113", "H 0.398 -0.619 4.029", "H 2.624 1.708 0.012", "H 2.333 2.853 -1.970", "H 3.076 -0.518 -2.598", "H 0.946 -0.009 -3.492", "H -1.881 0.100 1.264", "H -2.500 -1.101 -1.791", "H -1.862 1.749 0.417", "H -4.005 -0.998 -1.497", "H -2.749 0.231 -0.083", "H -1.802 3.174 -0.583", "H -0.339 2.496 -0.289"]}, "notes_on_the_results": {"doubts": ["The highest point of the climb is held point 2, and no saddle, so the barrier is only a rough one."]}, "run_times": ["search by a learned potential (OrbMol-v2) plus a model of solvation (27 atoms): 790 s on 32 vCPUs (AMD EPYC).", "convergence of saddles, with the descents to their ends, by B3LYP-D4 in C-PCM water, in PySCF, 5 runs (27 atoms): 535 to 690 s each on 8 vCPUs (AMD EPYC, Intel Xeon).", "relaxation of the lowest candidates by B3LYP-D4 in C-PCM water, in PySCF, 8 runs (17 to 27 atoms): 48 to 834 s each on 8 vCPUs (AMD EPYC, Intel Xeon).", "vibrations by B3LYP-D4 in C-PCM water, in PySCF, 10 runs (27 atoms): 468 to 1,812 s each on 32 vCPUs (AMD EPYC, Intel Xeon).", "search by a learned potential (OrbMol-v2) plus a model of solvation, 3 runs (12 to 17 atoms): 31 to 333 s each on 16 vCPUs (AMD EPYC).", "relaxation of the lowest candidates by B3LYP-D4 in C-PCM water, in PySCF, 3 runs (2 to 15 atoms): 12 to 105 s each on 4 vCPUs (AMD EPYC).", "vibrations by B3LYP-D4 in C-PCM water, in PySCF, 2 runs (15 to 17 atoms): 135 to 228 s each on 16 vCPUs (AMD EPYC).", "vibrations by B3LYP-D4 in C-PCM water, in PySCF, 2 runs (2 to 12 atoms): 7 to 189 s each on 4 vCPUs (AMD EPYC).", "search by a learned potential (OrbMol-v2) plus a model of solvation (2 atoms): 11 s on 4 vCPUs (AMD EPYC).", "def2-TZVPD single points in PySCF, in four functionals in SMD water, and in ωB97M-V also in C-PCM and a vacuum, 14 runs (2 to 27 atoms): 11 to 1,151 s each on 4 vCPUs (AMD EPYC, Intel Xeon)."]}